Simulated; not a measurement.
{"step": "MoCl4* + H* → MoCl3* + HCl*", "covered_by": "H*, 12 in the cell, or 10.7 a nm²", "face": "Mo(110)", "about": "Part of a network of reactions for the thermal atomic layer deposition of Mo on itself. The slab was cut from the crystal at rev-vdW-DF2's lattice (a = 3.149 Å), and is 6.7 Å thick, with its lowest 50% of atoms held. In rev-vdW-DF2's tests of this slab with Cl, CO and an adatom, a finer k-mesh than the energies' moved an energy of adsorption by up to 0.03 eV (1.5%), a wider cell (where the site was the same) by 0.02 eV (0.8%), and more held layers by 0.02 eV (0.9%), where the percentages are of those energies' mean size. ", "method": "Plane-wave PAW DFT in our DFT code. rev-vdW-DF2 made the structures and vibrations, from starts that learned potentials proposed, and r²SCAN+rVV10, optB88-vdW and RPBE are single points on those structures. optB88-vdW is close kin to rev-vdW-DF2, so their agreement shows little. RPBE has no dispersion, so it binds large fragments too weakly, to the slab and to each other. A star marks what is adsorbed. Energies are electronic, with no zero-point energy unless they say so. PET-MAD ran with D3 dispersion. The slab is Mo64, with its lowest 32 atoms held, in a cell of 1.12 nm² by 25 Å, with a dipole correction. Its k-mesh is 2×2 shifted for structures and 3×3 for energies, which are extrapolated from a Gaussian smearing of 0.2 eV. Each energy had a search for lower electronic states. rev-vdW-DF2's also tested for a magnet, and the other methods have spin only where it found one. In a bond or a structure the slab's atoms are marked (s) and the layer's (l), and z is from the slab's highest atom under the layer alone. Atoms count as bonded within 1.22 times the sum of their covalent radii plus 0.1 Å, and hollows of different stacking aren't told apart. Wavenumbers are with the slab held still, so by the reduced mass the stretch of a bond to one of its atoms is too low, by up to about half where that atom is much the lighter. The layer is held still too, so the stretch of a heavy atom's bond to one of its light atoms can be several times too low. The layer's copies are spectators, and whatever the equation names is added to them. Every structure has that same count, which stay whole on the slab but are arranged anew, and its energy is taken against the layer alone, as its own search arranged it, which needn't be the lowest way. What is added can squeeze the spectators into the rest of a small cell, which can cost more than on a wide face at this coverage. Only a metal atom that is added, bare or in a complex, may bond to spectators, and not if one of its ligands is their like. Any other bond to one counts as another species, and so as another step. Whether such a layer would form, or last at a process's temperature, isn't tested here. Each reactant and product is at its lowest found, in a cell of its own with the whole layer. But MoCl4* was sought by landing the free molecule, so a lower form may lie behind a barrier. A path may pass through such a form, and the values still count from the given one.", "the_layer_alone_in_rev-vdW-DF2": {"copies_by_their_bonds": {"H to 3 Mo": 12}}, "search": "The learned potential PET-MAD began 36 scans and 80 guesses with the bonds half made, tried tops in 80 further arrangements of the spectators, and refined the lowest. DFT tried 2 of its lowest paths, and a lower one may exist. Moves between sites, of the spectators too, are taken to be faster than the step.", "known_errors": ["Against 15 barriers of small molecules on Ru, Rh, Ir and NiAl, derived from measurements (three are those of functionals that match molecular beams, one of them RPBE), the mean absolute error was 0.41 eV (46% of the mean size) in rev-vdW-DF2, 0.50 (55%) in r²SCAN+rVV10, 0.35 (39%) in optB88-vdW and 0.16 (18%) in RPBE. On average rev-vdW-DF2 put the 7 from the gas 0.56 eV (77%) too low, the 5 splittings on the surface 0.29 eV (31%) too low and the 3 recombinations 0.28 eV (22%) too high. In rev-vdW-DF2, 29 differences between them of over 0.2 eV (0.87 on average) were 58% off, and 86% had the right sign. So rev-vdW-DF2 missed our pass mark (0.2 eV and 25%, with differences under 50% off and 85% right in sign). RPBE met it. Trends between faces are barely tested. No measured case had a halogen, a precursor or a large ligand, or was on Mo or a silicide.", "In all 26 whole reactions that were checked against tabulated enthalpies (of metal halides, carbonyls and RuO₄), all four methods put the way from the gaseous precursor to the film too far uphill, by a mean 1.6 to 1.9 eV a molecule (47% to 57% of the mean size). Their spread doesn't show this error, and how it's shared among the steps is unknown.", "That check is of clean faces. Among spectators only two values were checked, water's binding among O on Ru and CO's barrier to burning among O on Rh (with 0.44 of a layer, against the measured 0.5), and the mean absolute error was 0.18 eV (20% of the mean size) in rev-vdW-DF2, 0.33 (37%) in r²SCAN+rVV10, 0.18 (21%) in optB88-vdW and 0.27 (30%) in RPBE. These are too few for a pass.", "A lower arrangement may exist. A fragment that is no step's reactant has seldom had such a start.", "Of 161 random states and tops on covered faces, a search twice as long from another seed found one lower by over 0.1 eV for 29 (18%), by 1.12 eV at most, and only a higher one for 25. It found one for 1 of the 2 that had none.", "In 14 random cases with no spin in the narrower cells, VASP's r²SCAN+rVV10 gave the saddles' heights over their two ends within 0.008 eV of this program's on average (1.0% of their mean size), and 0.04 eV at worst."], "outcome": "On the lowest proposed path DFT couldn't converge this step's saddle, so the barrier is only an estimate, which may be too high or too low. The top is no stationary point: DFT relaxed it with its reacting coordinates held where PET-MAD's path was highest, and with springs on any other bond within the adsorbate that was about to part. ", "in_rev-vdW-DF2": {"apart": {"MoCl4*": "Mo to 3 Mo; Cl to 2 Mo; Cl to 1 Mo (×2); Cl to 3 Mo", "H*": "H to 3 Mo"}, "at_the_top": {"bonds_to_the_slab_Å": {"Mo1–Mo(s)": [2.39, 2.49, 3.25, 3.27], "Cl2–Mo(s)": [2.79], "Cl3–Mo(s)": [2.56], "Cl4–Mo(s)": [2.58, 2.67], "Cl5–Mo(s)": [2.98]}, "own_bonds_Å": {"Mo1–Cl2": 2.35, "Mo1–Cl3": 2.41, "Mo1–Cl4": 2.55, "Cl5–H6": 1.5}, "bader_charge_e": -1.18, "bader_charges_e": {"Mo1": 0.81, "Cl2": -0.55, "Cl3": -0.54, "Cl4": -0.53, "Cl5": -0.42, "H6": 0.05}, "work_function_eV": {"the_layer_alone": 4.84, "with_it": 5.18}, "wavenumbers_cm-1": "371i 49 71 74 80 95 115 123 159 174 188 209 233 281 336 340 556 776", "to_the_nearest_spectators_Å": ["Cl4–H(l) 2.40", "Cl3–H(l) 2.62", "Cl2–H(l) 2.67"], "structure_Å": "Mo1 0.00 0.00 2.00; Cl2 1.79 1.27 2.83; Cl3 -1.83 -1.47 2.53; Cl4 -1.89 1.68 2.34; Cl5 0.60 -4.32 2.83; H6 -0.09 -4.61 1.52; Mo(s) -0.59 1.52 0.12; Mo(s) 0.41 -1.06 -0.10; Mo(s) 2.16 1.52 0.07; Mo(s) -2.39 -1.05 0.07; Mo(s) -3.27 1.58 0.06; Mo(s) 1.23 -3.63 0.00; H(l) -2.93 3.37 0.99; H(l) -3.92 -2.03 1.05; H(l) 3.60 0.60 0.98"}}, "doubts": ["Some of these results are doubtful; see the notes after them."], "notes_on_the_results": {"doubts": ["On PET-MAD 7 of 56 starts of MoCl4* broke up, so it may split where it reaches the slab, as most of those starts put it in a ready hole in the layer. Its state is only the lowest that stayed whole.", "In rev-vdW-DF2 4 of 5 starts of MoCl4* on the clean face didn't stay as they were. The lowest of those became MoCl2* + 2 Cl*, 0.98 eV below the given state, which may be short-lived.", "On PET-MAD 63 of 64 starts of MoCl4* on the clean face broke up, so it may split as it lands. Its state is only the lowest that stayed whole."]}, "run_times": ["a search for a fragment's layers with the learned potential PET-MAD (90 atoms): 822 s on 16 vCPUs (AMD EPYC).", "anneals by molecular dynamics, and relaxations with a learned potential, and not DFT (76 atoms): 95 s on one shared H100.", "relaxations with a learned potential, and not DFT (76 atoms): 1 s on one shared H100.", "rev-vdW-DF2 relaxation of a slab in our DFT code, 4 runs (76 atoms): 32 to 35 s each on 16 vCPUs (AMD EPYC).", "rev-vdW-DF2 single point on a slab in our DFT code, with a search for lower electronic states, 4 runs (76 to 82 atoms): 19 to 608 s each on 16 vCPUs (AMD EPYC, Intel Xeon).", "a search for a fragment's poses with the learned potential PET-MAD (69 atoms): 373 s on 16 vCPUs (AMD EPYC).", "a search for a step's saddles with the learned potential PET-MAD, 2 runs (70 to 82 atoms): 1,311 to 3,432 s each on 16 vCPUs (AMD EPYC, Intel Xeon).", "a search for a fragment's poses among spectators with the learned potential PET-MAD (81 atoms): 469 s on 16 vCPUs (Intel Xeon).", "rev-vdW-DF2 search for a saddle and its ends in our DFT code, with the learned potential PET-MAD choosing the steps (82 atoms): 4,296 s on 16 vCPUs (AMD EPYC).", "r²SCAN+rVV10 single point on a slab in our DFT code, with a search for lower electronic states, 2 runs (76 to 82 atoms): 164 to 219 s each on 16 vCPUs (AMD EPYC).", "optB88-vdW single point on a slab in our DFT code, with a search for lower electronic states, 2 runs (76 to 82 atoms): 36 to 55 s each on 16 vCPUs (AMD EPYC).", "RPBE single point on a slab in our DFT code, with a search for lower electronic states, 2 runs (76 to 82 atoms): 33 s each on 16 vCPUs (AMD EPYC).", "rev-vdW-DF2 force constants of an adsorbate by finite differences in our DFT code (82 atoms): 557 s on 16 vCPUs (AMD EPYC)."]}